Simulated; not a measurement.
{"formula": "Pd4Cu3In", "space_group": "P4/mmm", "property": "relaxed structure and formation energy", "method": {"name": "r²SCAN", "program": "dft", "known_error": "On alloys and other crystals with few anions or none in our tests, it missed measured formation enthalpies by 0.05 eV per atom and volumes by 1.5% on average. Its competing phases and elements may have used any of our builds. Put on one zero, their energies agreed within 0.13 meV per atom in nine of ten, but about one magnetic run in fifty ended in another state."}, "notes": ["A learned potential took the relaxation's first steps, and DFT finished it. No distortion of lower symmetry was looked for, except any that an order of spins or orbitals brings, so the crystal may be unstable against one.", "The hull is built from a list of measured and predicted phases of these elements, in the same method. Most of those were relaxed by a learned potential and then loosely by DFT, which in a few left the potential's cell as it was.", "In our tests the cohesive energies of 22 transition metals missed by 0.4 eV per atom on average, and a compound carries its elements' errors in proportion.", "The states at the Fermi level are averaged over about 0.1 eV.", "A label such as Cu1 counts that element's sites, in the structure's order.", "The formation energy is relative to fcc Pd (ferromagnetic in r²SCAN, unlike the real metal; the moments lower that metal by about 10 meV per Pd atom), fcc Cu and tetragonal In.", "Our list of phases has no other structure of this formula, so none was compared."], "values": {"formation_energy_eV_per_atom": -0.299, "energy_above_hull_meV_per_atom": 3, "cohesive_energy_eV_per_atom": 4.11, "band_gap_eV": 0.0, "states_at_fermi_level_per_eV_per_atom": 0.24, "unenhanced_sommerfeld_coefficient_mJ_per_K2_per_mol_of_atoms": 0.56, "density_g_per_cm3": 10.69, "volume_Å3_per_atom": 14.2, "magnetic_order": "none", "dimensions_of_bonding": 3, "is_polar": false, "nearest_neighbours_Å": {"Pd–Cu": 2.6, "Pd–In": 2.7}, "neighbours": {"Pd": "6 Cu (4 at 2.60 and 2 at 2.70 Å), 2 In at 2.70 Å and 5 Pd (4 at 2.98 and 1 at 3.02 Å)", "Cu1": "8 Pd at 2.60 Å and 4 Cu at 2.98 Å", "Cu2": "8 Pd at 2.70 Å and 4 In at 2.98 Å", "Cu3": "8 Pd at 2.60 Å and 4 Cu at 2.98 Å", "In": "8 Pd at 2.70 Å and 4 Cu at 2.98 Å"}, "lowest_mixture_of_other_formulas": [{"formula": "Pd3In", "space_group": "I4/mmm", "share_of_atoms": 0.5, "formation_energy_eV_per_atom": -0.503, "structure_is_from": "the Materials Project"}, {"formula": "PdCu3", "space_group": "P4/mmm", "share_of_atoms": 0.5, "formation_energy_eV_per_atom": -0.102, "structure_is_from": "the Materials Project"}], "energy_above_that_mixture_meV_per_atom": 3}, "structure": {"cell": {"a": 4.22, "c": 6.381}, "sites": [["Pd", "4i", 0, 0.5, 0.2369], ["Cu", "1a", 0, 0, 0], ["Cu", "1b", 0, 0, 0.5], ["Cu", "1c", 0.5, 0.5, 0], ["In", "1d", 0.5, 0.5, 0.5]], "relaxed_in": "r²SCAN", "before_relaxation": {"source": "a calculated one from the Alexandria database", "space_group": "P4/mmm", "cell": {"a": 4.222, "c": 6.617}, "sites": [["Pd", "4i", 0, 0.5, 0.2372], ["Cu", "1a", 0, 0, 0], ["Cu", "1b", 0, 0, 0.5], ["Cu", "1c", 0.5, 0.5, 0], ["In", "1d", 0.5, 0.5, 0.5]]}}, "notes_on_the_results": {"notes": ["The relaxed crystal is itself among the listed phases, one from Alexandria.", "No lower state came from starting with parallel spins."]}, "run_times": {"relaxation_and_ground_state": ["The learned potential PET-MAD, first guess at the structure, which DFT may not use (8 atoms): 12 s on 4 vCPUs (AMD EPYC).", "r²SCAN single point, 5 runs (8 atoms): from 8 s (294 k-points, light settings) to 16 s (720 k-points) on 4 vCPUs (AMD EPYC), summing to 58 s.", "r²SCAN relaxation (8 atoms, 384 k-points, 7 steps): 26 s on 4 vCPUs (AMD EPYC).", "r²SCAN relaxation (8 atoms, 720 k-points, 8 steps): 15 s on 16 vCPUs (AMD EPYC).", "r²SCAN single point with band energies (8 atoms, 384 k-points, bands at 186 k-points): 19 s on 4 vCPUs (AMD EPYC).", "Together these used 12 vCPU-minutes."]}}